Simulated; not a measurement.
{"formula": "LuTiO3Cl", "space_group": "C2/m", "property": "band gap", "method": {"name": "HSE06, without phonons or spin–orbit coupling, but for the values that name the coupling", "program": "dft"}, "notes": ["HSE06's band edges were sought on its k-mesh, at points where the ground state's bands lie at or near their edges, and where its own levels pointed to a narrower gap. So a place that symmetry doesn't fix is usually taken from those bands, and is only rough.", "Coordinates of k are in the reciprocal axes of the conventional cell."], "structure": {"cell": {"a": 9.798, "b": 3.832, "c": 9.617, "beta": 106.55}, "sites": [["Lu", "4i", 0.2262, 0, 0.2034], ["Ti", "4i", 0.3824, 0, 0.5731], ["O", "4i", 0.1692, 0, 0.4333], ["O", "4i", 0.3484, 0, 0.7542], ["O", "4i", 0.422, 0, 0.3734], ["Cl", "4i", 0.1141, 0, 0.9066]], "relaxed_in": "r²SCAN", "starting_structure": "a calculated one from the Materials Project"}, "values": {"band_gap_eV": 4.81, "gap_type": "indirect", "valence_top_at": "near k = (0.49, 0, −0.57)", "conduction_bottom_at": "zone-boundary point k = (1, 0, 0)", "least_direct_gap_eV": 4.85, "least_direct_gap_at": "near k = (0.49, 0, −0.57)", "band_gap_with_spin_orbit_eV": 4.77}, "ground_state": {"method": "r²SCAN", "program": "dft", "energy_above_hull_meV_per_atom": 0, "band_gap_eV": 3.59, "magnetic_order": "none"}, "notes_on_the_results": {"notes": ["The gap with spin–orbit coupling is HSE06's, less the 0.04 eV that the coupling takes from the gap in r²SCAN on this structure."], "on_the_method": {"known_error": "In our tests on 35 oxides of early transition metals to which it gave over 4 eV, HSE06's gap was always wider than the measured one, mostly an edge of absorption, by 1.0 eV on average."}}, "run_times": {"this_property": ["HSE06 single point with band energies (12 atoms, 36 k-points, bands at 4 k-points): 13 s on 16 vCPUs (Intel Xeon).", "r²SCAN+SOC single point with band energies (12 atoms, 48 k-points, with a search for the band edges over many further k-points): 11 s on 16 vCPUs (Intel Xeon).", "Together these used 6.4 vCPU-minutes.", "Of these, the runs added for a study of the band edges with spin–orbit coupling (methods run: r²SCAN+SOC) used 2.9 vCPU-minutes.", "A calculation may also rest on runs that weren't added for it."]}}